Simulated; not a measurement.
{"material": "amorphous Al₆₀Si₄₀ oxynitride with 27% N", "family": "silicate glasses and oxynitrides", "design": {"base": "Si", "second": "Al", "second_percent": 60, "third": null, "third_percent": 0, "fourth": null, "fourth_percent": 0, "nitrogen": 27}, "nominal_atomic_percent": {"Al": 24.02, "N": 16.19, "O": 43.77, "Si": 16.01}, "method": "One cell of this glass, which learned potentials quenched from the melt and DFT then relaxed. One cell's values scatter about the glass's. Springs kept the hot anions from pairing. So fast a quench leaves more disorder than a real glass has, and the composition may really crystallise or unmix. VASP then calculated the cells in r²SCAN+rVV10 at one k-point, without spin. A cell counts as relaxed if no force is over 0.15 eV/Å. A learned potential proposes how the ions follow a strain or a field, and directions in which it slides are pinned. That can leave one cell's modulus a fifth too high. The moduli are Voigt's averages, an upper bound. Neighbours are counted within 1.32 times the cation's usual distance to its three nearest anions, and their means are over the cations. The mean bond length averages each kind of bond's median. The formation energy is from the elements' crystals and molecules, whose runs had their own cutoff and k-meshes, with no correction. The electrons' responses are plain r²SCAN's. The spectrum is of independent electrons on a finer mesh, with the empty bands raised by HSE06's shift. Tauc's line is fitted where α is 30,000 to 200,000 per cm, and no gap is given where it ends well below the cells' lowest transitions. The index is at 633 nm, from ε∞ in a finite field, with that spectrum's dispersion.", "check_against_measurements": {"summary": "Against measurements on dense films and bulk glasses of oxides and oxynitrides, this method's mean error, and its root-mean-square error in a change, were: density 1% low and 5% (45 cases); Young's modulus 18% low and 21% (29 cases); index 1% high and 3% (34 cases); dielectric constant κ 3% low and 37% (76 cases); Tauc gap 13% low and 23% (31 cases, and 1 with no value). Over amorphous materials of all sorts, they were 1% high and 2% for 50 bond lengths, and 1% high and 13% for 53 coordination numbers. No formation energy or thermal conductivity was compared.", "properties": {"density": {"bar": "met", "least_change_taken_as_resolved": "12%"}, "Young's modulus": {"bar": "missed, with an error in a change of 21% (23% among films), against a bar of 11% and 64% for predicting no change", "least_change_taken_as_resolved": "26%"}, "refractive index": {"bar": "missed, with an error in a change of 4.1% among films, against a bar of 3.5% and 19% for predicting no change", "least_change_taken_as_resolved": "7%"}, "dielectric constant κ": {"bar": "missed, with an error in a change of 37% (45% among films), against a bar of 15% and 90% for predicting no change", "least_change_taken_as_resolved": "57%"}, "Tauc gap": {"bar": "missed, with an error in a change of 23%, against a bar of 9% and 39% for predicting no change", "least_change_taken_as_resolved": "26%"}, "mean bond length": {"bar": "missed, with an error in a change of 2.7% among films, against a bar of 2% and 22% for predicting no change", "least_change_taken_as_resolved": "4%"}, "mean coordination number": {"bar": "missed, with an error in a change of 13% (15% among films), against a bar of 10% and 69% for predicting no change", "least_change_taken_as_resolved": "17%"}}}, "atoms_in_the_cell": {"Al": 24, "N": 16, "O": 44, "Si": 16}, "density_g_per_cm3": 2.952, "youngs_modulus_gpa": 136.376, "mean_coordination": 4.225, "mean_bond_length_angstrom": 1.778, "formation_energy_ev_per_atom": -2.523, "static_dielectric_constant": 8.93, "refractive_index": 1.74, "tauc_gap_ev": 5.002, "bulk_modulus_gpa": 93.747, "shear_modulus_gpa": 54.223, "electronic_dielectric_constant": 2.97, "hse06_gap_between_levels_at_gamma_ev": 4.352, "failures": [], "structure_from_the_learned_potential": {"cubic_cell_side_angstrom": 10.451, "positions_angstrom": {"Al": [[1.352, 5.388, 7.651], [2.265, 7.287, 10.092], [2.185, 4.439, 3.628], [8.814, 5.83, 7.457], [6.763, 0.563, 2.839], [6.709, 9.475, 0.594], [8.736, 8.338, 3.133], [4.211, 5.211, 8.774], [8.069, 5.629, 1.738], [4.254, 9.564, 4.043], [6.69, 8.912, 5.129], [7.033, 6.089, 9.396], [4.068, 9.384, 1.34], [4.868, 1.287, 9.678], [2.431, 7.702, 7.476], [4.969, 8.341, 9.23], [4.37, 10.219, 6.733], [0.571, 1.035, 2.572], [0.569, 9.935, 8.603], [8.056, 2.121, 5.519], [2.591, 3.49, 0.692], [0.097, 7.026, 4.895], [7.78, 3.084, 8.712], [4.78, 4.61, 5.743]], "N": [[7.403, 6.783, 3.279], [4.241, 8.529, 7.493], [9.375, 9.712, 9.506], [2.651, 6.177, 8.61], [5.48, 6.569, 8.594], [1.779, 6.67, 1.316], [6.632, 5.636, 0.641], [4.538, 6.217, 2.378], [6.391, 4.681, 4.823], [7.618, 0.471, 1.16], [9.612, 5.563, 0.68], [4.649, 1.11, 7.862], [7.206, 2.398, 7.076], [9.626, 8.565, 4.767], [6.699, 7.279, 6.083], [0.61, 9.95, 6.707]], "O": [[10.214, 5.22, 8.382], [8.961, 0.692, 5.424], [10.05, 6.917, 3.027], [3.085, 9.744, 5.44], [1.532, 8.446, 8.87], [5.776, 8.408, 1.599], [5.31, 8.122, 4.132], [10.37, 10.201, 1.631], [1.1, 3.317, 4.57], [8.394, 7.151, 8.601], [9.089, 3.47, 5.102], [1.27, 4.118, 10.167], [5.085, 10.152, 10.402], [8.943, 6.019, 5.656], [9.762, 2.13, 2.921], [3.036, 4.024, 2.239], [2.337, 1.523, 6.153], [6.111, 2.588, 9.358], [8.334, 9.292, 7.061], [3.401, 3.784, 5.014], [3.433, 2.027, 10.38], [3.818, 8.001, 0.048], [0.406, 4.623, 2.84], [6.787, 8.856, 9.335], [4.165, 4.573, 0.02], [8.45, 8.512, 1.307], [1.479, 1.982, 1.336], [7.475, 9.6, 3.69], [3.245, 8.53, 2.818], [4.194, 6.182, 6.196], [1.779, 3.845, 7.121], [5.53, 10.191, 5.431], [1.127, 6.777, 6.436], [9.184, 3.166, 9.705], [5.728, 3.736, 2.242], [2.569, 10.123, 0.895], [6.943, 2.081, 3.926], [4.94, 0.116, 2.723], [8.256, 4.206, 2.864], [1.262, 0.394, 4.022], [7.63, 4.824, 8.291], [4.812, 3.911, 7.455], [2.174, 6.24, 3.904], [1.347, 0.85, 9.277]], "Si": [[5.791, 7.307, 2.799], [5.168, 4.996, 1.304], [9.845, 3.503, 3.677], [5.656, 2.432, 7.676], [5.243, 7.144, 6.972], [9.523, 9.75, 5.936], [9.06, 10.006, 0.765], [6.783, 3.67, 3.47], [10.162, 4.422, 9.948], [2.122, 3.055, 5.816], [7.351, 6.132, 4.956], [2.937, 6.915, 2.59], [2.116, 0.998, 0.197], [1.667, 0.168, 5.533], [0.313, 6.007, 1.845], [8.284, 8.807, 8.609]]}}, "structure_relaxed_by_dft": {"cubic_cell_side_angstrom": 10.444, "positions_angstrom": {"Al": [[1.353, 5.379, 7.655], [2.252, 7.292, 10.086], [2.188, 4.429, 3.624], [8.814, 5.829, 7.455], [6.77, 0.57, 2.83], [6.707, 9.466, 0.591], [8.735, 8.331, 3.125], [4.201, 5.209, 8.768], [8.065, 5.628, 1.744], [4.256, 9.565, 4.039], [6.69, 8.913, 5.124], [7.024, 6.086, 9.395], [4.065, 9.376, 1.336], [4.871, 1.29, 9.682], [2.428, 7.696, 7.466], [4.96, 8.338, 9.228], [4.363, 10.217, 6.73], [0.567, 1.032, 2.568], [0.565, 9.937, 8.601], [8.052, 2.123, 5.522], [2.601, 3.494, 0.687], [0.086, 7.012, 4.897], [7.771, 3.083, 8.711], [4.773, 4.601, 5.74]], "N": [[7.394, 6.777, 3.279], [4.233, 8.523, 7.486], [9.362, 9.716, 9.493], [2.646, 6.182, 8.608], [5.474, 6.565, 8.587], [1.772, 6.671, 1.319], [6.623, 5.628, 0.651], [4.53, 6.215, 2.377], [6.384, 4.671, 4.823], [7.617, 0.474, 1.156], [9.603, 5.555, 0.676], [4.642, 1.109, 7.87], [7.199, 2.391, 7.077], [9.625, 8.561, 4.758], [6.696, 7.276, 6.076], [0.606, 9.952, 6.703]], "O": [[10.208, 5.213, 8.383], [8.966, 0.703, 5.413], [10.027, 6.897, 3.025], [3.085, 9.725, 5.429], [1.53, 8.451, 8.86], [5.768, 8.399, 1.585], [5.313, 8.126, 4.125], [10.367, 10.183, 1.63], [1.096, 3.308, 4.565], [8.388, 7.152, 8.591], [9.089, 3.471, 5.106], [1.274, 4.11, 10.16], [5.081, 10.143, 10.395], [8.94, 6.01, 5.654], [9.744, 2.122, 2.914], [3.051, 4.021, 2.237], [2.356, 1.512, 6.135], [6.11, 2.587, 9.36], [8.319, 9.294, 7.042], [3.401, 3.772, 5.005], [3.434, 2.028, 10.381], [3.805, 7.999, 0.049], [0.413, 4.609, 2.838], [6.774, 8.855, 9.318], [4.159, 4.567, 0.018], [8.436, 8.505, 1.298], [1.479, 1.988, 1.347], [7.476, 9.594, 3.682], [3.251, 8.526, 2.815], [4.191, 6.173, 6.187], [1.77, 3.838, 7.113], [5.531, 10.191, 5.435], [1.121, 6.768, 6.433], [9.185, 3.149, 9.693], [5.724, 3.724, 2.246], [2.566, 10.12, 0.902], [6.945, 2.076, 3.931], [4.945, 0.117, 2.716], [8.254, 4.206, 2.871], [1.268, 0.396, 4.013], [7.628, 4.823, 8.289], [4.804, 3.911, 7.452], [2.162, 6.229, 3.906], [1.341, 0.863, 9.274]], "Si": [[5.786, 7.304, 2.791], [5.154, 4.986, 1.31], [9.841, 3.496, 3.674], [5.648, 2.426, 7.675], [5.237, 7.14, 6.964], [9.52, 9.749, 5.923], [9.054, 10.005, 0.76], [6.778, 3.663, 3.474], [10.156, 4.413, 9.941], [2.123, 3.045, 5.811], [7.341, 6.123, 4.955], [2.93, 6.912, 2.592], [2.113, 1.004, 0.204], [1.667, 0.157, 5.526], [0.309, 5.998, 1.842], [8.273, 8.81, 8.596]]}}, "run_times": ["melt and quench on the learned potential PET-MAD-S 1.6 (with VASP's single points, to correct its pressure), 6 runs (100 to 102 atoms): 6,114 to 7,107 s each on 4 vCPUs (AMD EPYC).", "r²SCAN+rVV10 relaxation in VASP, 6 runs (100 to 102 atoms): 169 to 303 s each on 16 vCPUs (AMD EPYC, Intel Xeon).", "r²SCAN response to a field in VASP, 4 runs (100 to 102 atoms): 515 to 1,081 s each on 16 vCPUs (AMD EPYC).", "r²SCAN+rVV10 force constants in VASP, 4 runs (100 to 102 atoms): 372 to 597 s each on 16 vCPUs (AMD EPYC).", "r²SCAN+rVV10 elastic constants in VASP, 6 runs (100 to 102 atoms): 577 to 859 s each on 16 vCPUs (AMD EPYC, Intel Xeon).", "HSE06 levels in VASP, 4 runs (100 to 102 atoms): 73 to 112 s each on 16 vCPUs (AMD EPYC, Intel Xeon).", "r²SCAN optical spectrum in VASP, 4 runs (100 to 102 atoms): 487 to 700 s each on 16 vCPUs (AMD EPYC)."]}